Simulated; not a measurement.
{"formula": "CdBeSe2", "space_group": "Pmc2_1", "property": "infrared spectrum", "method": {"name": "r²SCAN, from the harmonic vibrations at Γ and the Born charges", "program": "dft", "known_error": "In our tests of r²SCAN on 200 measured infrared and Raman lines of 41 crystals, half of the frequencies were within 1.6% and nine in ten within 7%, soft ones worst, but no intensity was compared with a measurement."}, "notes": ["By symmetry, the optical modes are 4A2, seen in Raman spectra alone; and 7A1 + 3B1 + 7B2, seen in both Raman and infrared spectra.", "Only a few kinds of bond are examined in naming a mode's motion, so it may also stretch others.", "The lines are at their harmonic, transverse frequencies. Stability away from Γ wasn't calculated. Intensities are areas, averaged over directions and for a mole of the formula as it's written. A relative one has the largest as 100, and is null where symmetry forbids the line. Brackets give the direction of the field that is absorbed. Only the main shares of the kinetic energy are given.", "The remaining notes are on the crystal's structure and ground state.", "The gap in r²SCAN is typically 20 to 30% too narrow, by our tests."], "values": {"infrared_active_lines": 17, "strongest_line_cm-1": 363, "its_intensity_km_per_mol": 461, "total_intensity_km_per_mol": 1443, "highest_polar_longitudinal_frequency_cm-1": 537, "lines": [{"frequency_cm-1": 44, "symmetry": "A2", "relative_intensity": null, "raman_active": true, "kinetic_energy": "Cd 70%, Se 30%"}, {"frequency_cm-1": 53, "symmetry": "A1 (∥ c)", "relative_intensity": 0, "raman_active": true, "kinetic_energy": "Cd 58%, Se 40%"}, {"frequency_cm-1": 76, "symmetry": "B2 (∥ b)", "relative_intensity": 0, "raman_active": true, "kinetic_energy": "Cd 65%, Se 34%"}, {"frequency_cm-1": 78, "symmetry": "B1 (∥ a)", "relative_intensity": 2, "raman_active": true, "kinetic_energy": "Se 60%, Cd 34%"}, {"frequency_cm-1": 81, "symmetry": "A2", "relative_intensity": null, "raman_active": true, "kinetic_energy": "Se 93%"}, {"frequency_cm-1": 112, "symmetry": "A1 (∥ c)", "relative_intensity": 6, "raman_active": true, "kinetic_energy": "Se 59%, Cd 35%"}, {"frequency_cm-1": 143, "symmetry": "B2 (∥ b)", "relative_intensity": 10, "raman_active": true, "kinetic_energy": "Se 55%, Cd 43%"}, {"frequency_cm-1": 172, "symmetry": "A2", "relative_intensity": null, "raman_active": true, "kinetic_energy": "Se 70%, Cd 30%"}, {"frequency_cm-1": 175, "symmetry": "B1 (∥ a)", "relative_intensity": 8, "raman_active": true, "kinetic_energy": "Se 74%, Cd 26%"}, {"frequency_cm-1": 179, "symmetry": "A1 (∥ c)", "relative_intensity": 4, "raman_active": true, "kinetic_energy": "Se 63%, Cd 36%"}, {"frequency_cm-1": 182, "symmetry": "A1 (∥ c)", "relative_intensity": 0, "raman_active": true, "kinetic_energy": "Se 83%, Cd 17%"}, {"frequency_cm-1": 187, "symmetry": "B2 (∥ b)", "relative_intensity": 6, "raman_active": true, "kinetic_energy": "Se 84%, Cd 16%"}, {"frequency_cm-1": 193, "symmetry": "B2 (∥ b)", "relative_intensity": 2, "raman_active": true, "kinetic_energy": "Se 73%, Cd 26%"}, {"frequency_cm-1": 202, "symmetry": "A1 (∥ c)", "relative_intensity": 8, "raman_active": true, "kinetic_energy": "Se 86%"}, {"frequency_cm-1": 208, "symmetry": "B2 (∥ b)", "relative_intensity": 2, "raman_active": true, "kinetic_energy": "Se 92%"}, {"frequency_cm-1": 363, "symmetry": "B1 (∥ a)", "relative_intensity": 100, "raman_active": true, "kinetic_energy": "Be 90%", "motion": "stretches Be–Se"}, {"frequency_cm-1": 375, "symmetry": "A2", "relative_intensity": null, "raman_active": true, "kinetic_energy": "Be 93%", "motion": "stretches Be–Se"}, {"frequency_cm-1": 447, "symmetry": "A1 (∥ c)", "relative_intensity": 58, "raman_active": true, "kinetic_energy": "Be 91%", "motion": "stretches Be–Se"}, {"frequency_cm-1": 465, "symmetry": "B2 (∥ b)", "relative_intensity": 19, "raman_active": true, "kinetic_energy": "Be 96%", "motion": "stretches Be–Se"}, {"frequency_cm-1": 468, "symmetry": "A1 (∥ c)", "relative_intensity": 37, "raman_active": true, "kinetic_energy": "Be 97%", "motion": "stretches Be–Se"}, {"frequency_cm-1": 514, "symmetry": "B2 (∥ b)", "relative_intensity": 51, "raman_active": true, "kinetic_energy": "Be 96%", "motion": "stretches Be–Se"}]}, "structure": {"cell": {"a": 3.898, "b": 7.02, "c": 6.548}, "sites": [["Cd", "2a", 0, 0.1741, 0], ["Be", "2b", 0.5, 0.3448, 0.4937], ["Se", "2a", 0, 0.1921, 0.4025], ["Se", "2b", 0.5, 0.3738, 0.8363]], "relaxed_in": "r²SCAN", "starting_structure": "a calculated one from the Alexandria database"}, "ground_state": {"method": "r²SCAN", "program": "dft", "energy_above_hull_meV_per_atom": 53, "magnetic_order": "none"}, "notes_on_the_results": {"notes": ["The Born charges, as means over directions and each element's atoms, are 2.15 for Cd, 1.78 for Be and −1.97 for Se."]}, "run_times": {"this_property": ["r²SCAN DFPT Γ-point phonons, permittivity and Born charges with their ground state (8 atoms, 90 k-points, further k-points of its own for the field's response): 65 s on 16 vCPUs (Intel Xeon)."]}}